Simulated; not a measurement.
{"formula": "Li3Rh2Al4", "space_group": "P-3m1", "property": "relaxed structure and formation energy", "method": {"name": "r²SCAN", "program": "dft", "known_error": "On alloys and other crystals with few anions or none in our tests, it missed measured formation enthalpies by 0.05 eV per atom and volumes by 1.5% on average. Its competing phases and elements may have used any of our builds. Put on one zero, their energies agreed within 0.13 meV per atom in nine of ten, but about one magnetic run in fifty ended in another state."}, "notes": ["A learned potential took the relaxation's first steps, and DFT finished it. No distortion of lower symmetry was looked for, except any that an order of spins or orbitals brings, so the crystal may be unstable against one.", "The hull is built from a list of measured and predicted phases of these elements, in the same method. Most of those were relaxed by a learned potential and then loosely by DFT, which in a few left the potential's cell as it was.", "In our tests the cohesive energies of 22 transition metals missed by 0.4 eV per atom on average, and a compound carries its elements' errors in proportion.", "The states at the Fermi level are averaged over about 0.1 eV.", "A label such as Li1 counts that element's sites, in the structure's order.", "The formation energy is relative to bcc Li, fcc Rh and fcc Al.", "Our list of phases has no other structure of this formula, so none was compared."], "values": {"formation_energy_eV_per_atom": -0.644, "energy_above_hull_meV_per_atom": 16, "cohesive_energy_eV_per_atom": 3.98, "band_gap_eV": 0.0, "states_at_fermi_level_per_eV_per_atom": 0.37, "unenhanced_sommerfeld_coefficient_mJ_per_K2_per_mol_of_atoms": 0.87, "density_g_per_cm3": 4.49, "volume_Å3_per_atom": 13.74, "magnetic_order": "none", "dimensions_of_bonding": 3, "is_polar": false, "nearest_neighbours_Å": {"Li–Al": 2.54, "Li–Li": 2.55, "Rh–Al": 2.56}, "neighbours": {"Li1": "8 Al (2 at 2.54 and 6 at 2.60 Å) and 6 Rh at 2.96 Å", "Li2": "3 Li at 2.55 Å, 7 Al (3 at 2.67, 1 at 2.71 and 3 at 3.05 Å) and 1 Rh at 2.69 Å", "Rh": "7 Al (3 at 2.56, 1 at 2.57 and 3 at 2.59 Å) and 4 Li (1 at 2.69 and 3 at 2.96 Å)", "Al1": "7 Li (1 at 2.54, 3 at 2.67 and 3 at 3.05 Å), 3 Rh at 2.59 Å and 4 Al (1 at 2.89 and 3 at 2.94 Å)", "Al2": "4 Rh (3 at 2.56 and 1 at 2.57 Å), 4 Li (3 at 2.60 and 1 at 2.71 Å) and 3 Al at 2.94 Å"}, "lowest_mixture_of_other_formulas": [{"formula": "LiRhAl2", "space_group": "Fm-3m", "share_of_atoms": 0.889, "formation_energy_eV_per_atom": -0.743, "structure_is_from": "the Materials Project"}, {"formula": "Li", "share_of_atoms": 0.111}], "energy_above_that_mixture_meV_per_atom": 16}, "structure": {"cell": {"a": 4.231, "c": 7.977}, "sites": [["Li", "1a", 0, 0, 0], ["Li", "2d", "1/3", "2/3", 0.4531], ["Rh", "2d", "1/3", "2/3", 0.7907], ["Al", "2c", 0, 0, 0.3188], ["Al", "2d", "1/3", "2/3", 0.1134]], "relaxed_in": "r²SCAN", "before_relaxation": {"source": "a calculated one from the Alexandria database", "space_group": "P-3m1", "cell": {"a": 4.25, "c": 8.044}, "sites": [["Li", "1a", 0, 0, 0], ["Li", "2d", "1/3", "2/3", 0.4522], ["Rh", "2d", "1/3", "2/3", 0.7904], ["Al", "2c", 0, 0, 0.3213], ["Al", "2d", "1/3", "2/3", 0.1125]]}}, "notes_on_the_results": {"notes": ["The relaxed crystal is itself among the listed phases, one from Alexandria.", "No lower state came from starting with parallel or opposed spins."]}, "run_times": {"relaxation_and_ground_state": ["The learned potential PET-MAD, first guess at the structure, which DFT may not use (9 atoms): 11 s on 4 vCPUs (AMD EPYC).", "r²SCAN single point, 8 runs (9 atoms): from 4 s (108 k-points, spin-polarised) to 7 s (375 k-points, spin-polarised, light settings) on 4 vCPUs (AMD EPYC), summing to 41 s.", "r²SCAN single point, 4 runs (18 atoms, spin-polarised, light settings): from 7 s (225 k-points) to 14 s (250 k-points) on 16 vCPUs (Intel Xeon), summing to 40 s.", "r²SCAN relaxation (9 atoms, 375 k-points, 6 steps): 12 s on 16 vCPUs (Intel Xeon).", "r²SCAN single point with band energies (9 atoms, 405 k-points, bands at 202 k-points): 5 s on 16 vCPUs (Intel Xeon).", "Together these used 19 vCPU-minutes."]}}